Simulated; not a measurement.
{"formula": "La4P3", "space_group": "R-3m", "property": "relaxed structure and formation energy", "method": {"name": "r²SCAN+rVV10", "program": "dft", "known_error": "On layered crystals in our tests, it missed measured formation enthalpies by 0.08 eV per atom and volumes by 1.9% on average. Its competing phases and elements may have used any of our builds. Put on one zero, their energies agreed within 0.13 meV per atom in nine of ten, but about one magnetic run in fifty ended in another state."}, "notes": ["A learned potential took the relaxation's first steps, and DFT finished it. No distortion of lower symmetry was looked for, except any that an order of spins or orbitals brings, so the crystal may be unstable against one.", "The hull is built from a list of measured and predicted phases of these elements, in the same method. Most of those were relaxed by a learned potential and then loosely by DFT, which in a few left the potential's cell as it was.", "The states at the Fermi level are averaged over about 0.1 eV.", "A label such as La1 counts that element's sites, in the structure's order.", "The formation energy is relative to double hcp La and black P (measured enthalpies usually start from red P or else from white P, which lies higher).", "r²SCAN+rVV10 can give a metal moments that are too large, or that the real one lacks, and can choose the wrong order."], "values": {"formation_energy_eV_per_atom": -1.532, "energy_above_hull_meV_per_atom": 37, "cohesive_energy_eV_per_atom": 5.47, "band_gap_eV": 0.0, "states_at_fermi_level_per_eV_per_atom": 0.43, "unenhanced_sommerfeld_coefficient_mJ_per_K2_per_mol_of_atoms": 1.0, "density_g_per_cm3": 5.01, "volume_Å3_per_atom": 30.7, "magnetic_order": "ferromagnetic", "kind_of_order_is_decided_in_this_method": true, "net_moment_μB_per_formula_unit": 0.41, "dimensions_of_bonding": 2, "is_polar": false, "nearest_neighbours_Å": {"La–P": 2.91}, "neighbours": {"La1": "3 P at 2.91 Å [LaP₃, with angles of 94°]", "La2": "6 P (3 at 2.98 and 3 at 3.06 Å) [LaP₆ octahedron]", "P1": "6 La at 2.98 Å", "P2": "6 La (3 at 2.91 and 3 at 3.06 Å)"}, "lowest_mixture_of_other_formulas": [{"formula": "La6P5", "space_group": "C2/m", "share_of_atoms": 0.943, "formation_energy_eV_per_atom": -1.663, "structure_is_from": "Alexandria"}, {"formula": "La", "share_of_atoms": 0.057}], "energy_above_that_mixture_meV_per_atom": 37}, "structure": {"cell": {"a": 4.235, "c": 41.511}, "sites": [["La", "6c", 0, 0, 0.1233], ["La", "6c", 0, 0, 0.3744], ["P", "3a", 0, 0, 0], ["P", "6c", 0, 0, 0.2479]], "relaxed_in": "r²SCAN+rVV10", "before_relaxation": {"source": "a calculated one from the Alexandria database", "space_group": "R-3m", "cell": {"a": 4.248, "c": 41.381}, "sites": [["La", "6c", 0, 0, 0.1224], ["La", "6c", 0, 0, 0.3741], ["P", "3a", 0, 0, 0], ["P", "6c", 0, 0, 0.2477]]}}, "notes_on_the_results": {"notes": ["Through its 3 P, La1 shares edges with 3 La, and corners with 9 La (La–P–La 94 to 176°). Through its 6 P, La2 shares edges with 12 La, and corners with 6 La (La–P–La 176 to 180°).", "The strongest bonds, judged by their lengths, form layers, and the shortest contact between those is La–La at 4.35 Å.", "Another structure of this formula, one built by analogy in space group I-43d, lies 21 meV per atom below the crystal. That structure has a formation energy of −1.552 eV per atom and 25.9 Å³ per atom, and is listed with 14 atoms in its primitive cell. On its own mesh of k-points, that structure's gap is zero in r²SCAN+rVV10."]}, "run_times": {"relaxation_and_ground_state": ["The learned potential PET-MAD, first guess at the structure, which DFT may not use (7 atoms): 12 s on 4 vCPUs (AMD EPYC).", "r²SCAN+rVV10 single point, 10 runs (7 atoms): from 10 s (432 k-points) to 89 s (256 k-points, spin-polarised, light settings) on 4 vCPUs, summing to 5.3 min.", "r²SCAN+rVV10 single point, 4 runs (14 atoms, spin-polarised): from 10 s (121 k-points, light settings) to 46 s (216 k-points) on 16 vCPUs (AMD EPYC), summing to 1.7 min.", "r²SCAN+rVV10 relaxation, 5 runs: from 9 s (7 atoms, 196 k-points, 6 steps) to 39 s (7 atoms, 432 k-points, spin-polarised, 5 steps) on 16 vCPUs, summing to 2.0 min.", "r²SCAN+rVV10 single point with band energies (7 atoms, 432 k-points, bands at 111 k-points, spin-polarised): 31 s on 16 vCPUs (AMD EPYC).", "Together these used 89 vCPU-minutes."]}}